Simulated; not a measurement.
{"property": "capture of carriers at a defect's level", "host": "Hf₀.₅Zr₀.₅O₂ in hafnia's polar orthorhombic form, with Hf and Zr in alternate (001) planes", "formula": "HfZrO4", "space_group": "Pc", "defect": "a vacancy of O next to a vacancy of Zr", "symbol": "v_O–v_Zr", "level": "(-1/-2)", "lies_on": "site 1 of O's 4 kinds (1 Hf and 2 Zr at a mean 2.11 Å in the crystal)", "series": ["Capture at the levels of v_O–v_Zr in Hf₀.₅Zr₀.₅O₂ in hafnia's polar orthorhombic form, with Hf and Zr in alternate (001) planes", "Capture at the (-1/-2) level of v_O in Hf₀.₅Zr₀.₅O₂ in hafnia's polar orthorhombic form, with Hf and Zr in alternate (001) planes, alone and with a neighbouring defect", "Capture at the (-1/-2) level of v_Zr in Hf₀.₅Zr₀.₅O₂ in hafnia's polar orthorhombic form, with Hf and Zr in alternate (001) planes, alone and with a neighbouring defect"], "method": "Every value is calculated by DFT, and not measured, in our plane-wave PAW DFT code. Each is under its method's name: the screened hybrid HSE06; DD-r²SCAN, which is r²SCAN with a share of 1/ε∞ = 0.205 of unscreened exact exchange; the middle-range hybrid HISS; or plain r²SCAN, whose gap is too narrow. The cell has 144 sites, on r²SCAN's lattice, with one mean-value k-point and smooth cutoffs centred on 510 eV (HSE06 and HISS) and 540 eV (DD-r²SCAN and r²SCAN). Each charge's start came from a search of many sites, shapes and spins in r²SCAN and HSE06, on an earlier build. HSE06 relaxed those starts. To find two states that a downhill path joins, one charge's structure is then given the other charge and relaxed. Each method relaxed both states at those spins, and followed each along the line through the minima, with closed shells kept unpolarised. Lower electronic states were searched for at both minima's structures, and not at the other points. The points take a looser SCF tolerance than the default, which moved a test's energy by under 0.2 meV. Where the carrier leaves its orbital on the defect, the difference of the two curves is extended as a straight line. Levels have Kumagai and Oba's correction (Phys. Rev. B 89, 195205), and count from that method's own band edges. The ions beyond the cell are added, as a second vibration that a point charge displaces, to the relaxation energies, Huang–Rhys factors, light, barriers and cross-sections. Cross-sections follow Alkauskas, Yan and Van de Walle (Phys. Rev. B 90, 075202), on each method's anharmonic curves. All take HSE06's electron–phonon coupling with the bands within 26 meV of the edge, uncorrected for the cell's charge, and a point charge's Sommerfeld factor at HSE06's harmonic mean mass. That analysis is by our own code. There is no spin–orbit coupling, dispersion term, vibrational entropy or narrowing of the gap by vibrations.", "lab_check": {"result": "This kind missed most of the marks that were set before it was compared with measurements. Only its levels passed. The figures are HSE06's, mostly for Si, Ge and GaN, and no gate oxide or silicon nitride was checked.", "levels": "Passed in HSE06 and DD-r²SCAN, and missed in the other two. 55 of 57 were found, and missed by 0.13 eV on average (10% of the gap), and by up to 0.67. DD-r²SCAN's missed by 0.13, HISS's by 0.18 and r²SCAN's by 0.28. Differences within a host missed by 0.14 eV, which is 90% of their mean size, though those over 0.2 eV had the right sign in 93% of pairs. The only three in oxides (Ga₂O₃ and ZnO) were all about 0.4 eV too shallow (34 to 71% of their depth). HSE06's gaps of GaN and AlN are 8% too narrow, and the other hybrids' 5 to 16% too wide. Oxides' gaps may be further off.", "relaxation_energies": "Missed. 20 were too large by 0.17 eV on average (53% of the measured mean), as an offset and not a factor, and the other hybrids' were larger still. In GaN about 0.07 eV of that comes from how the measured ones are defined. Changes within a host were good to 28%, and those over 0.1 eV had the right sign in 96% of pairs. Ten phonon energies were 37% too low, largely as they leave out the ions beyond the cell.", "light": "Missed. All 16 energies were too low, by 0.45 eV on average (17%; DD-r²SCAN's missed by 12% and HISS's by 11%) and by up to 1.3 in ZnO, though changes over 0.2 eV within a host all had the right sign. Ten widths in GaN were within 11% on average, but their order was unreliable.", "cross_sections": "Missed badly. 30 of 44 got a value. The 16 that release under three times their relaxation energy were off by a median factor of 10, and by up to 10⁵. The other 14 were off by a median factor of about 6,000, and by up to 10¹⁰ or more, nearly all too low, as were all 7 at attractive centres.", "barriers": "Missed. The cross-sections' own had a value for only 11, which missed by 0.02 eV on average, or as much as their size. Of the 16 classical barriers on the curves, 8 were under 0.1 eV, and the rest were 0.12 to 2.3 eV. So a high barrier or a small cross-section here doesn't show that the real capture is slow."}, "known_error": "A random sample, of 69 levels of 25 defects, was repeated in HSE06 in a cell about twice as large, at one k-point. In gaps over 2 eV the levels moved by 0.3% of the gap on average, the relaxation energies by 1.5% of their mean and the barriers by 5% of theirs. In narrower gaps those were 1.3%, 7% and 27%, the last mostly in a few cases. Cross-sections typically moved under twofold, but at worst by over 10⁵ (in Ge). By the later, fuller set of those repeats, about one in nine distances between the minima, and one in seven Huang–Rhys factors, moved by 10% or more. Searching 26 crossings in all coordinates changed their barriers by about 20% of their mean, and lowered 5 by over 0.1 eV. In a small cell, VASP's HSE06 repeated 172 sums of the two relaxation energies to 0.3% of their mean in the wider gaps, and to 0.5% in the narrower. In one more it ended in another electronic state, and was 55% higher. A barrier that rests on an extended curve is rough. Searching 61 defects again, with three times the random moves, found a lower state at 7 of their 183 stable charges (4%).", "definitions": "Q is the mass-weighted distance along the straight line from the higher charge's minimum (x = 0) to the lower's (x = 1). A charge's relaxation energy is its energy at the other's structure above its own minimum. Its phonon energy is from the cell's curvature along Q about that minimum, and its Huang–Rhys factor counts the phonons in its relaxation. A barrier on the curves is the least classical energy at which the two states meet, with the carrier at its band's edge. Tunnelling or a crossing off the line can make a real activation energy far lower, and a repulsive centre's field adds to it. Marcus's is (released − λ)²/4λ, for the mean relaxation energy λ, where the two are within twofold. A capture is inverted if it releases more than the final charge's relaxation energy. Light's energies are vertical ones, between the level and that band's edge. They're given where they lie in the gap and both charges keep the carrier on the defect, and don't show that it glows. A width is at half height, for a Gaussian. It takes one vibration along the line for all those in the cell, and so is narrower than they would give wherever soft and stiff ones both take part. A cross-section is for direct capture by many phonons alone, into one final structure, and is the coefficient over √(3kT/m), with the density-of-states mass. It leaves out capture through excited or hydrogen-like states, other vibrations, Auger capture and light, so a real one can be far larger. The carrier is taken to be in its band, though many oxides trap holes by themselves. A host's atom between the sites, with an empty site beside it, has sometimes just swung aside by about 1 Å, with its bonds whole. A small v is a vacancy.", "notes_with_values_in_HSE06_unless_they_name_another_method": ["In this host HSE06 traps a hole with no defect, about 0.35 eV from its band's edge. So a defect binds one only by as much as its level is deeper than that.", "Some of these results are doubtful; see the notes after them."], "band_gap_eV": {"HSE06": 5.62, "DD-r²SCAN": 6.33, "HISS": 6.49, "r²SCAN": 4.47}, "level_above_valence_band_eV": {"HSE06": 1.37, "DD-r²SCAN": 1.77, "HISS": 1.93, "r²SCAN": 0.67}, "distance_between_the_minima_u½Å": {"HSE06": 3.49, "DD-r²SCAN": 3.45, "HISS": 3.5, "r²SCAN": 3.19}, "longest_move_of_an_atom_Å": {"HSE06": 0.32, "DD-r²SCAN": 0.27, "HISS": 0.24, "r²SCAN": 0.31}, "part_of_each_relaxation_energy_from_ions_beyond_the_cell_eV": 0.29, "states": [{"charge": -1, "net_spin_μB": 1, "structure_in_HSE06": "A 7-fold site of Zr is empty. A 3-fold site of O is empty. The two empty sites are 2.03 Å apart. Of the host's other atoms, these have drawn together: O–Zr from 3.45 to 2.72 Å.", "relaxation_energy_eV": {"HSE06": 1.22, "DD-r²SCAN": 1.33, "HISS": 1.51, "r²SCAN": 0.74}, "phonon_energy_meV": {"HSE06": 28, "DD-r²SCAN": 29, "HISS": 29, "r²SCAN": 27}, "Huang_Rhys_factor": {"HSE06": 36.0, "DD-r²SCAN": 40.0, "HISS": 45.0, "r²SCAN": 20.0}}, {"charge": -2, "net_spin_μB": 0, "structure_in_HSE06": "A 7-fold site of Zr is empty. A 3-fold site of O is empty. The two empty sites are 2.03 Å apart.", "relaxation_energy_eV": {"HSE06": 1.57, "DD-r²SCAN": 1.57, "HISS": 1.63, "r²SCAN": 1.37}, "phonon_energy_meV": {"HSE06": 29, "DD-r²SCAN": 30, "HISS": 31, "r²SCAN": 29}, "Huang_Rhys_factor": {"HSE06": 47.0, "DD-r²SCAN": 46.0, "HISS": 47.0, "r²SCAN": 41.0}}], "electron_capture": {"reaction": "v_O–v_Zr(-1) + e⁻ → v_O–v_Zr(-2)", "centre": "repulsive", "energy_released_eV": {"HSE06": 4.25, "DD-r²SCAN": 4.56, "HISS": 4.57, "r²SCAN": 3.79}, "barrier_rests_on_an_extended_curve_in": "HSE06 and r²SCAN", "Marcus's_barrier_eV": {"HSE06": 1.46, "DD-r²SCAN": 1.66, "HISS": 1.43, "r²SCAN": 1.77}, "emitted_light_eV": {"HSE06": 2.68, "DD-r²SCAN": 2.99, "HISS": 2.93, "r²SCAN": 2.42}, "its_width_at_0_K_eV": {"HSE06": 0.59, "DD-r²SCAN": 0.59, "HISS": 0.59, "r²SCAN": 0.58}, "absorbed_light_that_frees_the_carrier_eV": {"HSE06": 5.47, "DD-r²SCAN": 5.89, "HISS": 6.07}, "direct_multiphonon_cross_section_at_300_K_cm²": {"HSE06": "under 1e-24", "DD-r²SCAN": "under 1e-24", "HISS": "under 1e-24", "r²SCAN": "under 1e-24"}, "in_HSE06": {"coupling_eV_per_u½Å": 0.024, "coupling_taken_at": "v_O–v_Zr(-1)", "Sommerfeld_factor_at_300_K": 0.015}}, "hole_capture": {"reaction": "v_O–v_Zr(-2) + h⁺ → v_O–v_Zr(-1)", "centre": "attractive", "energy_released_eV": {"HSE06": 1.37, "DD-r²SCAN": 1.77, "HISS": 1.93, "r²SCAN": 0.67}, "barrier_rests_on_an_extended_curve_in": "HSE06, DD-r²SCAN, HISS and r²SCAN", "barrier_on_the_curves_eV": {"HSE06": 0.0, "DD-r²SCAN": 0.03, "HISS": 0.04, "r²SCAN": 0.01}, "Marcus's_barrier_eV": {"HSE06": 0.0, "DD-r²SCAN": 0.02, "HISS": 0.02, "r²SCAN": 0.04}, "emitted_light_eV": {"HSE06": 0.15, "DD-r²SCAN": 0.44, "HISS": 0.42}, "absorbed_light_that_frees_the_carrier_eV": {"HSE06": 2.94, "DD-r²SCAN": 3.34, "HISS": 3.56, "r²SCAN": 2.04}, "doubts_on_the_cross_section": "A value over 1.7e-14 cm² passes what s-wave scattering allows at 300 K, so it only shows that the capture is very fast.", "direct_multiphonon_cross_section_at_300_K_cm²": {"HSE06": 1.7e-13, "DD-r²SCAN": 7.5e-14, "HISS": 6.4e-14, "r²SCAN": 1.3e-13}, "its_range_among_the_hybrids_in_decades": 0.4, "in_HSE06": {"coupling_eV_per_u½Å": 0.016, "coupling_taken_at": "v_O–v_Zr(-1)", "Sommerfeld_factor_at_300_K": 18.0, "coefficient_at_300_K_cm³_per_s": 1.2e-06, "cross_section_cm²": {"150 K": 3.8e-13, "450 K": 9.7e-14}, "its_activation_energy_near_300_K_eV": -0.03}}, "agreement_between_methods": {"the_level_lies": {"in the gap's lower half": "HSE06, DD-r²SCAN, HISS and r²SCAN"}, "the_lower_barrier_on_the_curves_is": {"the hole's": "HSE06, DD-r²SCAN, HISS and r²SCAN"}, "the_electron's_capture_is": {"inverted": "HSE06, DD-r²SCAN, HISS and r²SCAN"}, "the_hole's_capture_is": {"inverted": "HSE06, DD-r²SCAN and HISS", "not inverted": "r²SCAN"}, "range_of_λ_among_the_hybrids_as_percent_of_its_mean": 12}, "atoms_in_HSE06": {"orbital_that_takes_the_carrier": "By Löwdin's projections at x = 0.5 and one k-point, which can make like atoms differ, it has 58% on O9 (mostly p) and 22% on O12 (mostly p), and 5% on the half of the atoms that is furthest from the defect.", "bonds_and_near_distances_that_change_most_Å_from_-1_to_-2": ["O9–O12 2.22 → 2.63", "O9–Zr2 2.722 → 3.075", "O9–O2 3.588 → 3.310", "O5–O9 4.670 → 4.471", "O9–Hf3 2.095 → 1.928", "O6–O9 4.956 → 4.797", "O13–Hf3 2.120 → 2.247", "O9–Hf2 2.090 → 1.981", "O11–Hf2 2.209 → 2.316", "Hf2–O14 2.070 → 2.161"], "shortest_distances_between_a_vacancy's_neighbours_Å": ["O–O 2.73 → 2.73 (2.54 in the perfect crystal)", "O–O 2.73 → 2.73 (2.56 in the perfect crystal)", "O–O 2.75 → 2.77 (2.56 in the perfect crystal)", "O–O 2.79 → 2.78 (2.53 in the perfect crystal)", "O–O 2.85 → 2.87 (2.66 in the perfect crystal)", "O–O 2.97 → 2.97 (2.66 in the perfect crystal)"], "columns": "atom | place at x = 0, in Å from the defect's middle | move to x = 1, in Å | moments at x = 0 and 1, in μB | Bader charges likewise", "nearest_atoms": ["O1 | 1.16 -2.82 -0.86 | 0.01 -0.01 -0.02 | 0.00 0.00 | -1.41 -1.41", "O2 | -2.16 -0.28 -0.48 | -0.03 0.00 -0.02 | 0.00 0.00 | -1.31 -1.31", "O3 | 1.08 1.91 1.70 | 0.02 0.01 0.00 | 0.00 0.00 | -1.32 -1.32", "Hf1 | -0.16 -1.91 -2.32 | 0.01 0.00 -0.01 | 0.00 0.00 | 2.75 2.74", "Zr1 | 2.38 -1.84 0.50 | 0.00 -0.01 0.00 | 0.00 0.00 | 2.70 2.69", "O4 | -1.74 2.29 1.74 | 0.00 0.05 0.02 | 0.01 0.00 | -1.33 -1.33", "O5 | -1.66 2.41 -1.01 | 0.00 -0.01 0.00 | 0.00 0.00 | -1.34 -1.35", "O6 | 1.28 1.99 -1.03 | 0.00 0.00 0.00 | 0.00 0.00 | -1.33 -1.33", "O7 | 2.95 -0.16 -0.39 | 0.00 0.00 0.01 | 0.00 0.00 | -1.37 -1.38", "O8 | 1.53 -0.82 2.13 | 0.09 -0.03 0.03 | 0.02 0.00 | -1.37 -1.38", "O9 | -0.95 -0.05 2.89 | -0.05 -0.11 -0.30 | 0.66 0.00 | -0.91 -1.31", "O10 | 1.59 -0.81 -2.86 | 0.00 0.00 -0.01 | 0.00 0.00 | -1.39 -1.39", "Hf2 | -2.77 0.97 2.90 | 0.11 -0.09 0.00 | 0.00 0.00 | 2.76 2.75", "Hf3 | -0.03 -1.93 3.01 | -0.06 0.11 -0.05 | 0.01 0.00 | 2.77 2.74", "O11 | -4.34 1.88 1.65 | 0.02 -0.02 -0.01 | 0.00 0.00 | -1.39 -1.39", "O12 | -2.21 -0.14 4.71 | -0.07 0.06 0.17 | 0.26 0.00 | -1.22 -1.36", "Zr2 | -0.43 0.84 5.41 | -0.02 -0.01 0.04 | 0.00 0.00 | 2.74 2.73", "O13 | 1.19 -3.22 4.18 | -0.01 0.00 0.00 | 0.00 0.00 | -1.38 -1.39", "O14 | -4.11 1.87 4.20 | 0.01 -0.01 -0.02 | 0.00 0.00 | -1.38 -1.39"]}, "curves_in_HSE06": {"columns": "x | Q in u½Å | the cell's energy in eV above its own minimum, of v_O–v_Zr(-1) | of v_O–v_Zr(-2). Brackets mark a point that the curve leaves out, as one charge's electrons are changing their state there or before it, and a dash one that wasn't obtained.", "points": ["-1.41 | -4.91 | 2.614 | (7.242)", "-1.05 | -3.66 | 1.412 | (5.337)", "-0.70 | -2.44 | 0.609 | 3.693", "-0.35 | -1.22 | 0.150 | 2.340", "0.00 | 0.00 | 0.000 | 1.281", "0.25 | 0.87 | 0.072 | 0.718", "0.50 | 1.74 | 0.278 | 0.317", "0.75 | 2.61 | 0.593 | 0.078", "1.00 | 3.49 | (0.934) | 0.000", "1.33 | 4.65 | (1.169) | 0.134", "1.71 | 5.96 | – | 0.586", "2.11 | 7.37 | – | 1.380", "2.56 | 8.92 | – | 2.577"]}, "host_crystal": {"primitive_cell_Å": ["0.0000 5.0511 0.0000", "-0.0077 0.0000 5.0781", "5.2654 0.0000 -0.0080"], "supercell_matrix": [[-2, 1, -1], [1, -2, -1], [-1, -2, 1]], "nearest_image_Å": 12.5, "means_over_directions_in_r²SCAN": {"optical_permittivity": 4.88, "static_permittivity": 23.6, "mean_longitudinal_optical_phonon_meV": 83}, "masses_of_one_band_and_valley_in_HSE06": {"electron": {"density_of_states": 1.8, "harmonic_mean": 1.8}, "hole": {"density_of_states": 2.5, "harmonic_mean": 1.7}}}, "notes_on_the_results": {"notes_with_values_in_HSE06_unless_they_name_another_method": ["In HSE06, DD-r²SCAN and r²SCAN the carrier changes its orbital on the defect between the minima. The curves keep to one orbital, so barriers beyond that change are less sure."]}, "run_times": ["HSE06 relaxation and search for lower electronic states in our DFT code, 3 runs (142 atoms): 27 to 32 s each on one H100.", "HSE06 in our DFT code: both charges' relaxations, the points of both curves, and the searches for lower electronic states (142 atoms): 199 s on one H100.", "HSE06 relaxation of the perfect supercell, and band edges in the primitive cell, in our DFT code (144 atoms): 24 s on one H200.", "HSE06 electron–phonon couplings with the band edges in our DFT code (142 atoms): 151 s on one H100.", "DD-r²SCAN in our DFT code: both charges' relaxations, the points of both curves, and the searches for lower electronic states (142 atoms): 248 s on one H100.", "DD-r²SCAN relaxation of the perfect supercell, and band edges in the primitive cell, in our DFT code (144 atoms): 24 s on one H200.", "HISS in our DFT code: both charges' relaxations, the points of both curves, and the searches for lower electronic states (142 atoms): 272 s on one H100.", "HISS relaxation of the perfect supercell, and band edges in the primitive cell, in our DFT code (144 atoms): 34 s on one H200.", "r²SCAN in our DFT code: both charges' relaxations, the points of both curves, and the searches for lower electronic states (142 atoms): 1,038 s on 32 vCPUs (AMD EPYC 9755).", "r²SCAN relaxation of the perfect supercell, and band edges in the primitive cell, in our DFT code (144 atoms): 17 s on 32 vCPUs (AMD EPYC)."]}